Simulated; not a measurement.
{"formula": "Pd5CuZn4", "space_group": "P4/mmm", "property": "phonon-limited electrical resistivity", "method": {"name": "An attempt at harmonic phonons and their coupling to the electrons by linear response in r²SCAN, without spin–orbit coupling, and then at the Boltzmann equation, whose result our own script scales to the converged plasma energy", "program": "dft", "known_error": "In our tests, several metals that have been made had an imaginary phonon in PBEsol, and of the 48 that didn't, three had one in r²SCAN."}, "notes": ["The DFT code relaxed the crystal again in r²SCAN, where its volume is the same. Linear response gave its harmonic phonons and their coupling to the electrons, on a mesh that stands for a supercell 12 Å wide. The electrons' smearing of 0.4 eV, with which the phonons were calculated, can hide a weak charge-density wave. For the sums over the Fermi surface, the phonons and their coupling were interpolated onto a much denser mesh."], "caution": "Some of these results are doubtful; see the notes after them.", "structure": {"cell": {"a": 3.064, "c": 14.655}, "sites": [["Pd", "1a", 0, 0, 0], ["Pd", "2g", 0, 0, 0.2011], ["Pd", "2g", 0, 0, 0.4011], ["Cu", "1d", 0.5, 0.5, 0.5], ["Zn", "2h", 0.5, 0.5, 0.1009], ["Zn", "2h", 0.5, 0.5, 0.3045]], "relaxed_in": "r²SCAN", "starting_structure": "a calculated one from the Alexandria database"}, "values": {"resistivity_300K_microohm_cm": null}, "ground_state": {"method": "r²SCAN", "program": "dft", "energy_above_hull_meV_per_atom": 12, "magnetic_order": "none"}, "notes_on_the_results": {"notes": ["No value is given. Its phonons are real at the calculated wavevectors but come out imaginary between them, as they do in a crystal that is nearly unstable, or on a mesh that is too coarse. One such is 2.0i meV, which may be a real instability or the interpolation's fault. There were 2 runs, in which the phonons' mesh, the k-points and the Fermi surface's mesh stood for supercells of the following widths. At 12, 37 and 98 Å, some phonons came out imaginary between the calculated wavevectors, and λ was 0.20. At 15, 29 and 117 Å, some phonons came out imaginary between the calculated wavevectors. No larger mesh was tried, by our limits on a calculation's memory and time. The last run that gave numbers is the one at 12, 37 and 98 Å.", "The run's numbers follow all the same. They may be far off.", "By the Boltzmann equation, phonons give a perfect crystal 5.29 μΩ cm at 300 K, as the inverse of its mean conductivity. It is 4.84 in the plane of a and b, and 6.50 along c.", "Carriers, in r²SCAN: a plasma energy of 6.34 eV, 0.28 states per eV per atom at the Fermi level, and a root mean square speed of 0.87 × 10⁶ m/s. The plasma energy is a root mean square over directions. It is 6.76 in the plane of a and b, and 5.40 along c.", "Scattering: λ = 0.20, and λ_tr = 0.20 with each collision counted by how much it turns the current. Half of λ_tr comes from phonons under 12.5 meV. The lifetime, by Drude's formula, is 23.0 fs.", "In μΩ cm, the resistivity is 1207 λ_tr over the square of the plasma energy in eV, times 0.97 for how fully 300 K excites the phonons, and times 0.91 for the rest: the current favours the states that scatter least, and the bands change within kT of the Fermi level. With only the temperature and the phonons' excitation changed, as in Ziman's formula, it rises by 0.351% per K at 300 K, and falls to 0.99 μΩ cm at 77 K, where that formula errs high. Half of the resistivity at 77 K comes from phonons under 11.1 meV.", "The mean free path, weighted by the current, is 27.2 nm. A square wire 8 nm wide along a, the best of three directions at right angles, would have 17.7 μΩ cm, if its walls scatter every electron diffusely. Wires in other directions may differ: in our two tests on cubic metals, they gave up to 7% more in NiAl, and about twice as much in ReO₃.", "By Drude's formula, the resistivity is scaled from the plasma energy on the Fermi surface's mesh to the converged one. The mean free path isn't scaled, and its change with the mesh isn't given. With an eighth of the points on the mesh for the Fermi surface, the resistivity comes out within 1%, and the wire's differs by 1%. The full mesh's density of states is within 3% of the converged one. These numbers are from the run at 12, 37 and 98 Å. At q = (0, 0, 0.5), q = (0.5, 0, 0.5) and q = (0.5, 0.5, 0.5) in the reciprocal axes of the cell that is given, where a distortion would double the primitive cell, the phonons are merely interpolated, so an instability there could be missed. The usual correction of the interpolated phonons, from a finer mesh of k-points, couldn't be had, so they are interpolated plainly, which can put λ a fifth or more off."]}, "run_times": {"this_property": ["r²SCAN single point, 2 runs (10 atoms): 8 s (64 k-points) and 26 s (676 k-points) on 4 vCPUs (Intel Xeon).", "r²SCAN relaxation (10 atoms, 288 k-points, 2 steps): 18 s on 4 vCPUs (Intel Xeon).", "r²SCAN DFPT electron–phonon coupling with its ground state, Boltzmann resistivity and Eliashberg equations (10 atoms, 432 k-points, 16-point q-mesh, 8,192-point fine k- and q-mesh): 16 min on 60 vCPUs (Intel Xeon).", "r²SCAN DFPT electron–phonon coupling with its ground state, Boltzmann resistivity and Eliashberg equations, completed despite an imaginary phonon (10 atoms, 200 k-points, 25-point q-mesh, 12,800-point fine k- and q-mesh): 19 min on 60 vCPUs (Intel Xeon).", "Together these used 35 vCPU-hours."]}}